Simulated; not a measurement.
{"formula": "NiS2", "space_group": "Pa-3", "property": "relaxed structure and ground state", "method": {"name": "r²SCAN0", "program": "dft", "in_general": "The crystal is relaxed with density functional theory in a plane-wave PAW code, using r²SCAN0, a hybrid of r²SCAN with a quarter of exact exchange, with spin. DFT starts from a learned potential's guess (PET-MAD or PET-OMat) where that lies near the starting structure, and from the starting structure too where the guess goes far. A few collinear magnetic orders are tried wherever a moment survives, and the relaxation keeps the starting symmetry unless such an order lowers it. All this is at 0 K, for perfectly ordered crystals, without zero-point energy, spin–orbit coupling, a Hubbard U or long-range dispersion forces. Here r²SCAN relaxes each crystal first and searches its magnetic orders. r²SCAN0 then relaxes it again on a coarser k-mesh, and its energy is corrected to the usual mesh by the change that r²SCAN shows between the two. In HSE06, where we tested it, that leaves an error of about 2 meV per atom in an insulator, and up to 20 in a metal. Where both functionals give a crystal no moments and a gap of over 0.15 eV, and r²SCAN shows that the coarser mesh displaces its structure, that is corrected in the same way.", "caveats": ["Elemental Ni's magnetic order and energy are in doubt, since its d orbitals have several states. In our tests in HSE06, a ferromagnet of lower symmetry lay 0.05 eV per atom below the cubic one that was compared."]}, "notes": ["Elemental Ni's magnetic order and energy are in doubt, since its d orbitals have several states. In our tests in HSE06, a ferromagnet of lower symmetry lay 0.05 eV per atom below the cubic one that was compared."], "caution": "Some of these results are doubtful; see the notes after them.", "values": {"volume_Å3_per_atom": 15.97, "density_g_per_cm3": 4.26, "formation_energy_eV_per_atom": -0.801, "band_gap_eV": 3.93, "least_direct_gap_eV": 4.1, "magnetic_order": "antiferromagnetic", "net_spin_moment_μB_per_formula_unit": 0.0, "largest_atomic_spin_moment_μB": 1.61}, "structure": {"cell": {"a": 5.765}, "sites": [["Ni", "4a", 0, 0, 0], ["S", "8c", 0.3971, 0.3971, 0.3971]], "relaxed_in": "r²SCAN0", "starting_structure": "a measured one from the Crystallography Open Database", "before_relaxation": {"space_group": "Pa-3", "cell": {"a": 5.686}, "sites": [["Ni", "4a", 0, 0, 0], ["S", "8c", 0.3948, 0.3948, 0.3948]]}}, "measured": ["Measured at 295 K: a = 5.686 Å (Zeitschrift für Kristallographie 186, 213, 1989; COD 9008392). The relaxed volume is 4.2% larger. In the measured cell, the relaxed fractional coordinates put every atom within 0.03 Å of its measured place."], "notes_on_the_results": {"notes": ["Relaxed NiS₂: space group Pa-3, 12 atoms in the primitive cell, 15.97 Å³ per atom, 4.26 g/cm³", "Neighbours: Ni has 6 S at 2.44 Å [NiS₆ octahedron, angles 87 to 93°]. S has 1 S at 2.05 Å and 3 Ni at 2.44 Å.", "Formation energy: −0.801 eV per atom, from fcc Ni (space group Fm-3m, antiferromagnetic in the lowest state that our search found in r²SCAN0, unlike the real metal) and orthorhombic S₈ (space group Fddd).", "Magnetism: antiferromagnetic, with no net moment. Spins are opposed in half of the Ni–Ni pairs at 4.08 Å and in all at 5.76 Å. The moments within atomic spheres, whose radii are about 0.4 of each atom's shortest bond and so grow with it, are Ni ±1.61; S ±0.11 and ±0.04 μB. r²SCAN searched the magnetic orders from eight collinear starts, and its best with opposed spins was then relaxed in r²SCAN0, as were parallel spins. In r²SCAN0 it lies 16.3 meV per Ni below them. In r²SCAN itself, the best order with opposed spins lies 90 meV per Ni below parallel spins.", "r²SCAN had relaxed the crystal to 15.39 Å³ per atom.", "In our tests HSE06 gave gaps of over 1 eV to several magnetic chalcogenides of V to Ni that may really be metals. So this one's gap may be false too, and its energy and structure are less sure than usual.", "Band gap (r²SCAN0): 3.93 eV, indirect. The least direct gap is 4.10 eV. That is in the zone of the magnetic cell, which is twice as large as the crystal's primitive cell and folds its bands. On this structure r²SCAN's gap is 0.65 eV, and its least direct gap is 0.89 eV."], "on_the_method": {"caveats": ["In our tests HSE06 gave gaps of over 1 eV to several magnetic chalcogenides of V to Ni that may really be metals. So this one's gap may be false too, and its energy and structure are less sure than usual."]}}, "run_times": {"this_calculation": ["r²SCAN single point, 9 runs: from 15 s (12 atoms, 250 k-points, light settings) to 1.7 min (12 atoms, 432 k-points, spin-polarised) on 4 vCPUs (Intel Xeon), summing to 7.3 min.", "r²SCAN single point, 11 runs (spin-polarised): from 12 s (24 atoms, 5×5×5 k-mesh, light settings) to 87 s (24 atoms, 128 k-points, light settings) on 16 vCPUs (Intel Xeon), summing to 8.2 min.", "r²SCAN relaxation, 3 runs (spin-polarised): from 39 s (24 atoms, 4×4×4 k-mesh, 5 steps) to 96 s (12 atoms, 250 k-points, 7 steps) on 16 vCPUs (Intel Xeon), summing to 3.7 min.", "r²SCAN0 single point, 5 runs (spin-polarised): from 3.1 min (12 atoms, 54 k-points) to 9.8 min (24 atoms, 3×3×3 k-mesh) on 16 vCPUs, summing to 25 min.", "PBEsol+U single point, 12 runs (spin-polarised): from 6 s to 2.7 min (both of those: 12 atoms, 3×3×3 k-mesh) on 4 vCPUs (Intel Xeon), summing to 11 min.", "PBEsol+U search for the lowest filling of the orbitals, 2 runs (spin-polarised, light settings): 2.0 min (24 atoms, 2×2×2 k-mesh) and 3.5 min (12 atoms, 3×3×3 k-mesh) on 4 vCPUs (Intel Xeon).", "r²SCAN0 relaxation, 2 runs (spin-polarised): 6.8 min (12 atoms, 54 k-points, 4 steps) and 18 min (24 atoms, 3×3×3 k-mesh, 5 steps) on 16 vCPUs (Intel Xeon).", "r²SCAN single point with band energies, 2 runs (24 atoms, 5×5×5 k-mesh, spin-polarised): 32 s (bands at 56 k-points) and 91 s (bands at 71 k-points) on 16 vCPUs.", "r²SCAN0 single point with band energies (24 atoms, 3×3×3 k-mesh, bands at 5 k-points, spin-polarised): 8.2 min on 16 vCPUs (AMD EPYC).", "Together these used 21 vCPU-hours."]}}